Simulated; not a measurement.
{"material": "Mo₃Os on GaN(10-10)", "family": "contacts to nitride semiconductors", "design": {"semiconductor": "GaN", "face": "(10-10)", "contact": "Mo3Os"}, "name": "Mo₃Os on GaN(10-10)", "semiconductor": "GaN", "semiconductor_face": "(10-10)", "contact": "Mo3Os", "contact_structure": "relaxed from COD 1538575", "contact_space_group": "Pm-3n", "spin": "none, so any magnetic order is left out", "terminating_element": null, "segregated_element": null, "method": "Periodic cells of alternating semiconductor and contact, each with two interfaces and its own orientation of the contact, which takes the strain. The learned potential PET-MAD chose each cell's endings and arrangement. Our DFT code then relaxed all but the semiconductor's middle in r²SCAN (PAW, 480 eV). A barrier joins r²SCAN's Fermi level to the bulk's HSE06 band edges through the electrostatic potential in that middle, with spin–orbit coupling in the valence edge. It and the interface energy are means of the cell's two interfaces. The interface energy is against the bulk semiconductor and the strained contact, whose strain energy is the learned potential's, at the chemical potentials given, which are in the middle of any range that is left free, and against the pure element for any added atoms. That with no reservoir has each cell at the potentials that favour it least, of those that the two crystals allow. A relaxation has settled once its forces are under 0.12 eV/Å and the next step promises under 0.03 eV, or once they are under 0.35 eV/Å and two steps have gained under 0.03 eV.", "check_against_measurements": {"summary": "This method failed its comparison with measurements on such contacts. Against published electron barriers of 13 contacts on GaN and AlN, it was 1.16 eV off (root mean square), though studies of n-type and p-type layers differ by more than that among themselves. Within one study, the difference between two contacts was 1.00 eV off, which is worse than the 0.42 eV of predicting none. AlGaN₂, BN, most compounds and interface energies are unchecked. That comparison came before the search was made to favour stoichiometric faces, and a rerun of most of its cases was still worse than predicting none. The calculated gaps of GaN and AlN are 3.15 and 5.61 eV, against a measured 3.43 (Liu et al., MRS Proceedings) and 6.02 (Physical Review B 82, 075208, 2010). So these values are this method's, and aren't known to be a real contact's.", "properties": {}}, "notes": ["with one cell, the barrier is that of the arrangement found, and another search could give a different one", "every interface is clean and at 0 K; the search lets the outer 3 to 4 Å of each crystal mix, which for a reactive metal can take up most or all of the contact, as that may be only 11 Å thick", "the search is short and can miss the lowest arrangement, and the barriers have no image lowering or band bending", "the k-mesh is shifted to leave out the zone's centre, so states at a band's very edge aren't sampled; a negative barrier means that the Fermi level lies in the band, and its size is rough", "VASP supplied the band edges' small steps from the k-mesh to the true extrema, and the spin–orbit shift", "in choosing the cells, any more or less N than a stoichiometric face has was priced at whichever end of the semiconductor's range of chemical potentials favours it least"], "electron_barrier_eV": 1.16, "hole_barrier_eV": 1.99, "hse06_band_gap_eV": 3.15, "interface_energy_J_per_m2": 2.1, "interface_energy_with_no_reservoir_J_per_m2": 2.1, "values_are": "means over the cells", "cells_without_a_result": 0, "barrier_standard_error_eV": 0.52, "barrier_standard_error_is": "from the difference between a cell's two interfaces", "chemical_potentials_against_the_elements_eV": {"Ga": -0.65, "N": -0.65, "Mo": 0.01, "Os": 0.01}, "cells": [{"contact_face": "(100)", "contact_strains_percent": [4.5, -3.8], "area_angstrom2": 49.7, "formula": "Ga47Mo30N47Os10", "electron_barrier_eV": 1.16, "hole_barrier_eV": 1.99, "interface_energy_J_per_m2": 2.1, "rough_electron_barriers_at_the_semiconductors_upper_and_lower_faces_from_the_field_in_its_middle_eV": [1.68, 0.64], "k_mesh": [6, 4, 1], "largest_force_eV_per_angstrom": 0.077, "relaxation_settled": true, "thickest_mixed_layer_angstrom": 0.0, "contact_atoms": 40, "contact_atoms_over_3.6_angstrom_from_the_semiconductors": 24, "structure_from_the_learned_potential": {"lattice_angstrom": [[0.0, 5.194, 0.0], [-9.565, 0.0, 0.0], [-1.639, 0.686, 34.517]], "species": ["Mo", "Mo", "Mo", "Os", "Os", "Mo", "Mo", "Mo", "Mo", "Mo", "N", "Ga", "Ga", "Ga", "N", "N", "Ga", "N", "N", "N", "Ga", "Ga", "N", "N", "Ga", "Ga", "Ga", "N", "Ga", "Ga", "N", "N", "N", "Ga", "N", "N", "N", "Ga", "Ga", "Ga", "Ga", "N", "Ga", "N", "Ga", "N", "Ga", "N", "Ga", "N", "Ga", "N", "Ga", "N", "Ga", "N", "Ga", "N", "Ga", "N", "Ga", "N", "Ga", "N", "Ga", "N", "Ga", "N", "Ga", "N", "Ga", "N", "Ga", "N", "Ga", "N", "Ga", "N", "Ga", "N", "Ga", "N", "Ga", "N", "Ga", "N", "Ga", "N", "Ga", "N", "Ga", "Ga", "N", "N", "N", "N", "N", "Ga", "Ga", "Ga", "Ga", "Ga", "N", "N", "Os", "Os", "Mo", "Mo", "Mo", "Mo", "Mo", "Mo", "Mo", "Mo", "Mo", "Os", "Os", "Mo", "Mo", "Mo", "Os", "Os", "Mo", "Mo", "Mo", "Mo", "Mo", "Mo", "Os", "Os", "Mo", "Mo", "Mo", "Mo"], "cartesian_positions_angstrom": [[-8.703, 4.978, -15.333], [-4.054, 4.982, -15.35], [-1.597, 3.482, -14.543], [-8.8, 2.34, -14.268], [-3.962, 2.34, -14.274], [-6.374, 3.495, -14.222], [-1.598, 0.894, -14.247], [-6.378, 0.719, -13.349], [-9.19, 4.925, -12.914], [-3.572, 4.924, -12.927], [-1.596, 0.622, -12.096], [-1.59, 2.657, -12.054], [-7.796, 2.693, -11.941], [-4.957, 2.685, -11.943], [-4.965, 0.686, -11.833], [-7.799, 0.697, -11.832], [-1.595, 5.186, -10.206], [-1.595, 3.219, -10.183], [-7.951, 3.241, -10.088], [-4.803, 3.237, -10.091], [-7.932, 5.194, -10.038], [-4.824, 5.19, -10.039], [-0.019, 0.626, -9.234], [-3.173, 0.624, -9.236], [-0.008, 2.578, -9.218], [-3.182, 2.576, -9.219], [-6.377, 2.584, -9.13], [-6.378, 0.642, -9.106], [-0.012, 5.186, -7.365], [-3.177, 5.185, -7.366], [-0.004, 3.228, -7.389], [-3.185, 3.227, -7.39], [-6.377, 3.236, -7.322], [-6.377, 5.186, -7.282], [-1.595, 0.636, -6.45], [-4.762, 0.635, -6.433], [-7.993, 0.636, -6.433], [-1.594, 2.593, -6.444], [-7.985, 2.592, -6.426], [-4.768, 2.591, -6.427], [-4.776, -0.002, -4.586], [-4.78, 3.237, -4.603], [-1.594, 0.0, -4.597], [-1.595, 3.235, -4.614], [-7.977, -0.002, -4.586], [-7.975, 3.237, -4.603], [-6.377, 2.599, -3.682], [-6.377, 0.642, -3.682], [-3.188, 2.599, -3.682], [-3.188, 0.642, -3.682], [0.0, 2.599, -3.682], [0.0, 0.642, -3.682], [-3.188, 0.002, -1.841], [-3.188, 3.239, -1.841], [0.0, 0.002, -1.841], [0.0, 3.239, -1.841], [-6.377, 0.002, -1.841], [-6.377, 3.239, -1.841], [-4.783, 2.599, -0.92], [-4.783, 0.642, -0.92], [-1.594, 2.599, -0.92], [-1.594, 0.642, -0.92], [-7.971, 2.599, -0.92], [-7.971, 0.642, -0.92], [-1.594, 0.002, 0.92], [-1.594, 3.239, 0.92], [-7.971, 0.002, 0.92], [-7.971, 3.239, 0.92], [-4.783, 0.002, 0.92], [-4.783, 3.239, 0.92], [-3.188, 2.599, 1.841], [-3.188, 0.642, 1.841], [0.0, 2.599, 1.841], [0.0, 0.642, 1.841], [-6.377, 2.599, 1.841], [-6.377, 0.642, 1.841], [0.0, 0.002, 3.682], [0.0, 3.239, 3.682], [-6.377, 0.002, 3.682], [-6.377, 3.239, 3.682], [-3.188, 0.002, 3.682], [-3.188, 3.239, 3.682], [-1.596, 2.597, 4.61], [-1.593, 0.641, 4.589], [-7.954, 2.603, 4.606], [-7.979, 0.643, 4.613], [-4.793, 2.597, 4.592], [-4.782, 0.648, 4.567], [-4.724, 5.204, 6.402], [-4.804, 3.262, 6.401], [-1.675, 5.199, 6.424], [-7.965, 5.196, 6.451], [-7.922, 3.249, 6.463], [-1.593, 3.242, 6.505], [-6.344, 0.692, 7.248], [-3.198, 0.654, 7.334], [-0.056, 0.646, 7.309], [-3.251, 2.553, 7.319], [-9.514, 2.615, 7.325], [-6.328, 2.663, 7.493], [-6.102, 0.176, 9.038], [-0.444, 0.322, 9.121], [-3.865, 2.969, 9.147], [-8.984, 2.957, 9.217], [-5.67, 2.981, 10.12], [-0.916, 2.942, 10.506], [-3.188, 4.272, 10.501], [-3.22, 1.624, 10.51], [-7.965, 1.646, 10.527], [-8.013, 4.261, 10.542], [-5.54, 0.381, 11.531], [-0.897, 0.389, 11.586], [-4.421, 2.979, 12.786], [-9.204, 2.977, 12.876], [-6.805, 2.982, 12.866], [-8.007, 0.377, 12.906], [-3.218, 0.371, 12.957], [-2.054, 2.985, 12.997], [-0.818, 0.378, 14.133], [-5.65, 0.382, 14.08], [-0.799, 2.968, 15.382], [-5.626, 2.969, 15.335], [-8.008, 1.684, 15.357], [-3.249, 1.668, 15.326], [-8.011, 4.277, 15.404], [-3.253, 4.264, 15.358], [-0.836, 0.366, 16.613], [-5.639, 0.369, 16.595], [-8.019, 0.404, 17.904], [-3.235, 0.399, 17.802], [-9.203, 2.935, 17.904], [-4.428, 2.936, 17.775], [-2.043, 2.936, 17.768], [-6.826, 2.946, 17.87]]}, "structure_relaxed_in_r2scan": {"lattice_angstrom": [[0.0, 5.194, 0.0], [-9.565, 0.0, 0.0], [-1.614, 0.583, 34.507]], "species": ["Mo", "Mo", "Mo", "Os", "Os", "Mo", "Mo", "Mo", "Mo", "Mo", "N", "Ga", "Ga", "Ga", "N", "N", "Ga", "N", "N", "N", "Ga", "Ga", "N", "N", "Ga", "Ga", "Ga", "N", "Ga", "Ga", "N", "N", "N", "Ga", "N", "N", "N", "Ga", "Ga", "Ga", "Ga", "N", "Ga", "N", "Ga", "N", "Ga", "N", "Ga", "N", "Ga", "N", "Ga", "N", "Ga", "N", "Ga", "N", "Ga", "N", "Ga", "N", "Ga", "N", "Ga", "N", "Ga", "N", "Ga", "N", "Ga", "N", "Ga", "N", "Ga", "N", "Ga", "N", "Ga", "N", "Ga", "N", "Ga", "N", "Ga", "N", "Ga", "N", "Ga", "N", "Ga", "Ga", "N", "N", "N", "N", "N", "Ga", "Ga", "Ga", "Ga", "Ga", "N", "N", "Os", "Os", "Mo", "Mo", "Mo", "Mo", "Mo", "Mo", "Mo", "Mo", "Mo", "Os", "Os", "Mo", "Mo", "Mo", "Os", "Os", "Mo", "Mo", "Mo", "Mo", "Mo", "Mo", "Os", "Os", "Mo", "Mo", "Mo", "Mo"], "cartesian_positions_angstrom": [[-8.726, 5.056, -15.32], [-4.038, 5.058, -15.331], [-1.603, 3.604, -14.551], [-8.8, 2.466, -14.212], [-3.979, 2.468, -14.226], [-6.388, 3.55, -14.25], [-1.601, 1.039, -14.229], [-6.378, 0.831, -13.423], [-9.206, 5.059, -12.909], [-3.547, 5.048, -12.908], [-1.6, 0.646, -12.081], [-1.598, 2.714, -12.08], [-7.778, 2.708, -11.934], [-4.972, 2.709, -11.936], [-4.974, 0.68, -11.826], [-7.77, 0.678, -11.826], [-1.595, 5.203, -10.204], [-1.594, 3.235, -10.189], [-7.944, 3.24, -10.074], [-4.81, 3.24, -10.074], [-7.925, 5.192, -10.042], [-4.827, 5.193, -10.042], [-0.014, 0.636, -9.23], [-3.174, 0.636, -9.229], [-0.006, 2.589, -9.231], [-3.182, 2.589, -9.23], [-6.377, 2.585, -9.126], [-6.376, 0.646, -9.095], [-0.011, 5.192, -7.372], [-3.177, 5.192, -7.372], [-0.005, 3.234, -7.387], [-3.184, 3.234, -7.386], [-6.377, 3.238, -7.31], [-6.377, 5.187, -7.284], [-1.594, 0.64, -6.448], [-4.761, 0.639, -6.429], [-7.993, 0.639, -6.429], [-1.594, 2.597, -6.449], [-7.987, 2.594, -6.429], [-4.766, 2.594, -6.429], [-4.776, 0.0, -4.587], [-4.779, 3.24, -4.6], [-1.594, 0.002, -4.6], [-1.594, 3.238, -4.613], [-7.978, 0.0, -4.587], [-7.975, 3.24, -4.6], [-6.377, 2.599, -3.682], [-6.377, 0.642, -3.682], [-3.188, 2.599, -3.682], [-3.188, 0.642, -3.682], [0.0, 2.599, -3.682], [0.0, 0.642, -3.682], [-3.188, 0.002, -1.841], [-3.188, 3.239, -1.841], [0.0, 0.002, -1.841], [0.0, 3.239, -1.841], [-6.377, 0.002, -1.841], [-6.377, 3.239, -1.841], [-4.783, 2.599, -0.92], [-4.783, 0.642, -0.92], [-1.594, 2.599, -0.92], [-1.594, 0.642, -0.92], [-7.971, 2.599, -0.92], [-7.971, 0.642, -0.92], [-1.594, 0.002, 0.92], [-1.594, 3.239, 0.92], [-7.971, 0.002, 0.92], [-7.971, 3.239, 0.92], [-4.783, 0.002, 0.92], [-4.783, 3.239, 0.92], [-3.188, 2.599, 1.841], [-3.188, 0.642, 1.841], [0.0, 2.599, 1.841], [0.0, 0.642, 1.841], [-6.377, 2.599, 1.841], [-6.377, 0.642, 1.841], [0.0, 0.002, 3.682], [0.0, 3.239, 3.682], [-6.377, 0.002, 3.682], [-6.377, 3.239, 3.682], [-3.188, 0.002, 3.682], [-3.188, 3.239, 3.682], [-1.594, 2.595, 4.61], [-1.594, 0.642, 4.575], [-7.955, 2.598, 4.612], [-7.978, 0.64, 4.615], [-4.795, 2.591, 4.584], [-4.781, 0.646, 4.559], [-4.732, 5.199, 6.408], [-4.809, 3.262, 6.383], [-1.664, 5.198, 6.42], [-7.966, 5.197, 6.471], [-7.926, 3.251, 6.46], [-1.587, 3.244, 6.484], [-6.338, 0.686, 7.262], [-3.192, 0.651, 7.325], [-0.061, 0.65, 7.314], [-3.243, 2.552, 7.278], [-9.518, 2.607, 7.325], [-6.324, 2.654, 7.47], [-6.075, 0.267, 9.096], [-0.49, 0.296, 9.133], [-3.829, 3.003, 9.073], [-9.028, 2.986, 9.202], [-5.63, 2.972, 10.141], [-0.906, 2.962, 10.55], [-3.171, 4.28, 10.434], [-3.214, 1.656, 10.446], [-7.978, 1.674, 10.528], [-7.991, 4.249, 10.532], [-5.51, 0.373, 11.599], [-0.846, 0.415, 11.606], [-4.412, 2.987, 12.798], [-9.185, 2.982, 12.92], [-6.781, 2.979, 12.836], [-8.011, 0.37, 12.924], [-3.201, 0.372, 12.939], [-2.036, 2.992, 12.958], [-0.8, 0.369, 14.161], [-5.635, 0.387, 14.129], [-0.784, 2.978, 15.382], [-5.61, 2.966, 15.346], [-7.979, 1.677, 15.372], [-3.218, 1.662, 15.306], [-7.973, 4.278, 15.44], [-3.23, 4.278, 15.332], [-0.805, 0.386, 16.626], [-5.607, 0.375, 16.622], [-7.994, 0.42, 17.936], [-3.21, 0.41, 17.818], [-9.195, 2.929, 17.91], [-4.423, 2.956, 17.773], [-2.019, 2.959, 17.763], [-6.806, 2.938, 17.905]]}}], "run_times": ["structure search with the learned potential PET-MAD (134 atoms): 924 s on 16 vCPUs (AMD EPYC).", "r²SCAN relaxation in our DFT code (134 atoms): 240 s on 16 vCPUs (AMD EPYC).", "r²SCAN single point in our DFT code (134 atoms): 830 s on 16 vCPUs (AMD EPYC)."]}